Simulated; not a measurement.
{"formula": "RbCuZrSe3", "space_group": "Cmcm", "property": "relaxed structure and ground state", "method": {"name": "rev-vdW-DF2", "program": "VASP 6.6.1", "in_general": "The crystal is relaxed with density functional theory in VASP, a plane-wave PAW code, using rev-vdW-DF2, a nonlocal van der Waals functional, with spin. DFT starts from a learned potential's guess (PET-MAD or PET-OMat) where that lies near the starting structure, and from the starting structure too where the guess goes far. A few collinear magnetic orders are tried wherever a moment survives, and the relaxation keeps the starting symmetry unless such an order lowers it. All this is at 0 K, for perfectly ordered crystals, without zero-point energy, spin–orbit coupling or a Hubbard U. VASP gives the energies, forces and stresses, and our own optimiser moves the atoms and the cell, with the stress corrected for the finite cutoff."}, "values": {"volume_Å3_per_atom": 24.97, "density_g_per_cm3": 5.29, "formation_energy_eV_per_atom": -1.158, "band_gap_eV": 0.25, "least_direct_gap_eV": 0.25, "magnetic_order": "none"}, "structure": {"cell": {"a": 3.896, "b": 15.102, "c": 10.185}, "sites": [["Rb", "4c", 0, 0.2531, 0.25], ["Cu", "4c", 0, 0.5342, 0.25], ["Zr", "4a", 0, 0, 0], ["Se", "4c", 0, 0.9356, 0.25], ["Se", "8f", 0, 0.3786, 0.5506]], "relaxed_in": "rev-vdW-DF2", "starting_structure": "a calculated one from the Alexandria database", "before_relaxation": {"space_group": "Cmcm", "cell": {"a": 3.933, "b": 15.591, "c": 10.269}, "sites": [["Rb", "4c", 0, 0.2526, 0.25], ["Cu", "4c", 0, 0.5312, 0.25], ["Zr", "4a", 0, 0, 0], ["Se", "4c", 0, 0.9361, 0.25], ["Se", "8f", 0, 0.3829, 0.5531]]}}, "notes_on_the_results": {"notes": ["Relaxed RbCuZrSe₃: space group Cmcm, 12 atoms in the primitive cell, 24.97 Å³ per atom, 5.29 g/cm³", "Neighbours: Rb has 8 Se (2 at 3.38, 4 at 3.45 and 2 at 3.60 Å). Cu has 4 Se (2 at 2.42 and 2 at 2.45 Å) and 4 Zr at 3.25 Å [CuSe₄ tetrahedron, angles 105 to 114°]. Zr has 6 Se (4 at 2.72 and 2 at 2.73 Å) and 4 Cu at 3.25 Å [ZrSe₆ octahedron, angles 86 to 94°]. Se1 has 2 Cu at 2.45 Å (105° apart), 2 Zr at 2.73 Å and 2 Rb at 3.38 Å. Se2 has 1 Cu at 2.42 Å, 2 Zr at 2.72 Å and 3 Rb (2 at 3.45 and 1 at 3.60 Å). The shortest Rb–Cu distance is 3.84 Å, Rb–Rb 3.90 Å, Cu–Cu 3.90 Å and Zr–Zr 3.90 Å.", "Formation energy: −1.158 eV per atom, from bcc Rb (space group Im-3m), fcc Cu (space group Fm-3m), hcp Zr (space group P6_3/mmc) and trigonal Se (space group P3_121).", "Magnetism: no moments survive from a start with parallel spins.", "Band gap (rev-vdW-DF2): 0.25 eV, direct, at Γ."]}, "run_times": {"this_calculation": ["The learned potential PET-MAD, first guess at the structure, which DFT may not use (12 atoms): 10 s on 4 vCPUs (Intel Xeon).", "VASP, rev-vdW-DF2 single point, 2 runs (12 atoms): 58 s (20 k-points, spin-polarised, light settings) and 3.3 min (80 k-points) on 16 vCPUs (AMD EPYC).", "The learned potential PET-OMat, finite-difference Hessian to precondition DFT's relaxation (12 atoms): 7 s on 4 vCPUs (Intel Xeon).", "VASP, rev-vdW-DF2 relaxation (12 atoms, 48 k-points, 3 steps): 4.8 min on 16 vCPUs (AMD EPYC).", "VASP, rev-vdW-DF2 single point with band energies (12 atoms, 80 k-points, bands at 107 k-points): 4.9 min on 16 vCPUs (AMD EPYC).", "Together these used 3.8 vCPU-hours."]}}